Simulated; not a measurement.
{"formula": "Nb2RhPt6", "space_group": "C2/m", "property": "electric field gradients and quadrupole couplings", "method": {"name": "r²SCAN", "program": "dft", "known_error": "These runs use's own PAW data, which differ from the ground state's."}, "notes": ["The gradients are for atoms at rest. Vzz is the tensor's principal value of largest size. A coupling is the size of eQVzz/h, for the isotope's tabulated quadrupole moment Q (Stone, IAEA, INDC(NDS)-0833, 2021). A site's number counts its element's sites in the structure's order.", "Spin–orbit coupling is left out, which can move the gradients at and beside Pt. In our tests it moved some heavy elements' by next to nothing, and Bi's in Bi₂Se₃ by over half."], "caution": "Some of these results are doubtful; see the notes after them.", "values": {"sites": {"Nb": {"Vzz_1e21_V_per_m2": 1.85, "asymmetry": 0.9, "isotope": "93Nb", "quadrupole_coupling_size_MHz": 14.3, "highest_NQR_line_MHz": 2.22}, "Rh": {"Vzz_1e21_V_per_m2": -7.01, "asymmetry": 0.24}, "Pt1": {"Vzz_1e21_V_per_m2": -11.4, "asymmetry": 0.44, "Vzz_axis": "towards a neighbouring Pt"}, "Pt2": {"Vzz_1e21_V_per_m2": -6.34, "asymmetry": 0.37, "Vzz_axis": "at 84° to its shortest bond (to Nb)"}, "Pt3": {"Vzz_1e21_V_per_m2": 5.83, "asymmetry": 0.0, "Vzz_axis": "at 13° to its shortest bond (to Nb)"}}}, "structure": {"cell": {"a": 11.994, "b": 3.897, "c": 6.286, "beta": 108.4}, "sites": [["Nb", "4i", 0.4411, 0, 0.6797], ["Rh", "2a", 0, 0, 0], ["Pt", "4i", 0.1023, 0, 0.6662], ["Pt", "4i", 0.2188, 0, 0.3384], ["Pt", "4i", 0.3353, 0, 0.9952]], "relaxed_in": "r²SCAN", "starting_structure": "a calculated one from the Alexandria database"}, "ground_state": {"method": "r²SCAN", "program": "dft", "energy_above_hull_meV_per_atom": 37, "magnetic_order": "none"}, "notes_on_the_results": {"notes": ["By Löwdin's projections in the DFT code, Pt1's d orbitals hold 8.91 electrons, and dxy + dx²−y² − (dxz + dyz)/2 − dz² is −0.05, with z along the axis of Vzz; Pt2's d orbitals hold 8.92 electrons, and dxy + dx²−y² − (dxz + dyz)/2 − dz² is −0.01, with z along the axis of Vzz; Pt3's d orbitals hold 8.90 electrons, and dxy + dx²−y² − (dxz + dyz)/2 − dz² is +0.08, with z along the axis of Vzz. These counts move charge from anions to cations, so they compare only between sites with like neighbours, and to about 0.03 electron. A positive imbalance makes Vzz more positive, but uneven p orbitals, which aren't counted, often outweigh it.", "The gradient at Pt1, Pt2 and Pt3 is what is left of large parts that cancel.", "At Nb and Rh, a coarser mesh of k-points may change the gradient by up to a quarter, or by 0.04 × 10²¹ V/m² where it is small.", "We haven't compared a gradient at Pt1, Pt2 and Pt3 with measurement, so the known error doesn't cover it.", "Where the asymmetry is near 1, Vzz's sign and axis say little."]}, "run_times": {"this_property": ["r²SCAN single point with electric field gradients (9 atoms, 3,087 k-points): 36 s on 16 vCPUs (Intel Xeon).", "r²SCAN single point with electric field gradients on a coarser k-mesh as a check (9 atoms, 1,470 k-points): 3.1 min on 4 vCPUs (Intel Xeon).", "r²SCAN single point (9 atoms, 720 k-points): 22 s on 16 vCPUs (AMD EPYC).", "Together these used 28 vCPU-minutes."]}}